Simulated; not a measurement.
{"formula": "C10H6N2O6Re2", "space_group": "P2_1/m", "property": "band gap", "method": {"name": "HSE06, without phonons or spin–orbit coupling, but for the values that name the coupling", "program": "dft", "known_error": ""}, "notes": ["The change that spin–orbit coupling makes to the gap is from HSE06 made self-consistent with it.", "Coordinates of k are in the reciprocal axes of the conventional cell."], "structure": {"cell": {"a": 5.475, "b": 15.452, "c": 7.844, "beta": 100.26}, "sites": [["Re", "4f", 0.1466, 0.1592, 0.2596], ["C", "4f", 0.0169, 0.1317, 0.4646], ["C", "4f", 0.0811, 0.5824, 0.876], ["C", "4f", 0.3829, 0.0656, 0.3024], ["C", "4f", 0.369, 0.1634, 0.9092], ["C", "4f", 0.4651, 0.2055, 0.7786], ["O", "4f", 0.0624, 0.6159, 0.4119], ["O", "4f", 0.2252, 0.5403, 0.9653], ["O", "4f", 0.5222, 0.009, 0.3234], ["N", "4f", 0.2881, 0.2065, 0.0346], ["H", "2e", 0.3507, 0.25, 0.3655], ["H", "2e", 0.9226, 0.25, 0.2027], ["H", "4f", 0.3574, 0.0938, 0.9161], ["H", "4f", 0.4657, 0.6677, 0.3188]], "relaxed_in": "r²SCAN+rVV10", "starting_structure": "a measured one from the Crystallography Open Database"}, "values": {"band_gap_eV": 2.84, "gap_type": "direct", "valence_top_at": "Γ", "conduction_bottom_at": "Γ", "least_direct_gap_eV": 2.84, "band_gap_with_spin_orbit_eV": 2.76, "gap_type_with_spin_orbit": "indirect, but nearly direct", "least_direct_gap_with_spin_orbit_eV": 2.77}, "ground_state": {"method": "r²SCAN+rVV10", "program": "dft", "energy_above_hull_meV_per_atom": 320, "band_gap_eV": 2.11, "band_gap_with_spin_orbit_eV": 2.05, "magnetic_order": "none"}, "notes_on_the_results": {"notes": ["The valence bands are as high at the zone-boundary point k = (0.5, 0, −0.5), to within 0.01 eV.", "The remaining notes are on the crystal's structure and ground state.", "Its volume ends 7% smaller than in the measured structure from which it began. The calculation leaves out thermal and zero-point expansion."]}, "run_times": {"this_property": ["HSE06 single point with band energies (52 atoms, 18 k-points, bands at 7 k-points): 57 s on 32 vCPUs (Intel Xeon).", "HSE06 single point with band energies (52 atoms, 6 k-points, bands at 2 k-points): 40 s on 16 vCPUs (Intel Xeon).", "HSE06+SOC single point with band energies (52 atoms, 6 k-points, bands at 2 k-points): 2.4 min on 32 vCPUs (Intel Xeon).", "Together these used 2.0 vCPU-hours."]}}